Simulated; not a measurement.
{"formula": "Lu3Cu3Ga8", "space_group": "Immm", "property": "orbital make-up of the electronic states", "method": {"name": "r²SCAN, with Löwdin's projections of the states", "program": "our DFT code", "known_error": "In our tests on 61 crystals, our DFT code and VASP agreed within 0.05 eV on a centre and 1 point on a share nine times in ten, but another choice of orbitals often changes a share by 10 to 60% of itself, and typically moves a centre by 0.1 eV, or by 0.3 for an early metal's d and 0.7 for a metal's p."}, "notes": ["Our DFT code projects the states on free atoms' orbitals, made orthogonal by Löwdin's method, and our own script averages over energy, so counts and shares are approximate.", "A shell's centre is the mean energy of the middle 80% of its filled states, over all its element's atoms, and its marks are the means around their 10% and 90% points. Its count includes its share of the bonds, so a formally empty shell has one too.", "Energies are from the Fermi level, and states are counted down to −12 eV, or −17 for Lu 5d, Ga 4s and Ga 4p. A shell may have gaps between its marks, so its centre is a mean and needn't be a level. Weight in a distant band can pull a mark far out, and the centre too.", "Densities of states are of both spins, and are converged to about 5%, except beside narrow peaks and in dips. Those at the Fermi level are averaged over about 0.1 eV, so beside a steep edge they take in its tail.", "The rest of the states lies in shells that aren't named, such as most elements' outer s, or in no orbital, as between the atoms. Most metals' empty p shells aren't projected on, so their neighbours' counts and shares take in part of that weight.", "The d shell of Lu is wide enough to take in part of the neighbours' states, so its weight in the filled states and at the Fermi level can be too high.", "r²SCAN puts Lu's filled 4f levels too high, so their centre is too shallow.", "These states are calculated without spin–orbit coupling, which would split Lu 4f."], "structure": {"cell": {"a": 4.152, "b": 9.309, "c": 12.066}, "sites": [["Lu", "2a", 0, 0, 0], ["Lu", "4i", 0, 0, 0.3024], ["Cu", "2d", 0.5, 0, 0.5], ["Cu", "4h", 0, 0.1851, 0.5], ["Ga", "8l", 0, 0.2903, 0.1304], ["Ga", "8l", 0, 0.3654, 0.3463]], "relaxed_in": "r²SCAN", "starting_structure": "a calculated one from the Materials Project"}, "values": {"filled_shells": {"Lu 5d": {"electrons_per_atom": 2.3, "centre_eV": -3.14, "lower_mark_eV": -8.1, "upper_mark_eV": -0.6}, "Lu 4f": {"electrons_per_atom": 14.0, "centre_eV": -5.43, "lower_mark_eV": -5.5, "upper_mark_eV": -5.4}, "Cu 3d": {"electrons_per_atom": 9.7, "centre_eV": -3.76, "lower_mark_eV": -4.7, "upper_mark_eV": -2.7}, "Ga 4s": {"electrons_per_atom": 1.0, "centre_eV": -7.43, "lower_mark_eV": -10.6, "upper_mark_eV": -2.7}, "Ga 4p": {"electrons_per_atom": 2.3, "centre_eV": -3.98, "lower_mark_eV": -8.7, "upper_mark_eV": -1.2}}, "states_at_the_fermi_level_per_eV_per_atom": 0.29, "mean_states_per_eV_per_atom_in_ranges_from_the_fermi_level": {"−1.5 to 0 eV": 0.28, "−0.3 to 0 eV": 0.21, "0 to 0.3 eV": 0.35, "0 to 1.5 eV": 0.36}, "shares_at_the_fermi_level_percent": {"Lu 5d": 44, "Ga 4p": 29, "Cu 3d": 10, "Ga 4s": 8, "the rest": 10}, "states_at_the_fermi_level_per_eV_per_atom_of_its_element": {"Lu 5d": 0.59, "Lu 4f": 0.001, "Cu 3d": 0.13, "Ga 4s": 0.039, "Ga 4p": 0.15}}, "ground_state": {"method": "r²SCAN", "program": "our DFT code", "energy_above_hull_meV_per_atom": 1, "magnetic_order": "none"}, "notes_on_the_results": {"notes": ["Within 1.5 eV of the Fermi level the density of states, per eV and atom and averaged over about 0.1 eV, is highest (0.48) at the lower end of that range. Within 1.5 eV of the Fermi level it is lowest (0.17) at −0.20 eV."]}, "run_times": {"this_property": ["Our DFT code, r²SCAN single point with density of states (14 atoms, 9×9×9 k-mesh, 17×17×17 k-mesh for the density of states): 2.4 min on 16 vCPUs (AMD EPYC)."]}}